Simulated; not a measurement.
{"formula": "C8H4KNO2", "space_group": "P2_1/c", "property": "Bader charges", "method": {"name": "r²SCAN+rVV10, with Bader's analysis of the density", "program": "our DFT code", "known_error": "In our tests on over 100 crystals, our DFT code's and VASP's mean charges of an element differed by 0.01 e in the median, and by about 0.3 e at most, in perchlorates, where our DFT code's match a calculation with all the electrons."}, "notes": ["Sites are numbered by element in the order of the structure's list, and are given only where an element's atoms differ by 0.05 e or more.", "A Bader charge is not an oxidation state: in a salt it's usually smaller, and in an alloy it also counts how the atoms share the space.", "Our own script averages the atoms' charges, and gives any maximum of the density on a bond between two like atoms of a non-metal or metalloid to those atoms.", "The remaining notes are on the crystal's structure and ground state.", "The gap in r²SCAN+rVV10 is typically 20 to 30% too narrow, by our tests."], "structure": {"cell": {"a": 3.732, "b": 26.897, "c": 7.407, "beta": 106.25}, "sites": [["K", "4e", 0.2475, 0.03, 0.2421], ["C", "4e", 0.0819, 0.0723, 0.6488], ["C", "4e", 0.1265, 0.1555, 0.4707], ["C", "4e", 0.2139, 0.1235, 0.6224], ["C", "4e", 0.2923, 0.2026, 0.4987], ["C", "4e", 0.3759, 0.6831, 0.6771], ["C", "4e", 0.4582, 0.1368, 0.7942], ["C", "4e", 0.4786, 0.0927, 0.9203], ["C", "4e", 0.465, 0.7162, 0.8287], ["O", "4e", 0.1516, 0.5487, 0.9725], ["O", "4e", 0.3297, 0.5906, 0.4141], ["N", "4e", 0.2514, 0.0555, 0.8266], ["H", "4e", 0.0635, 0.6447, 0.1632], ["H", "4e", 0.2334, 0.2293, 0.3846], ["H", "4e", 0.1826, 0.6932, 0.5432], ["H", "4e", 0.3429, 0.753, 0.8127]], "relaxed_in": "r²SCAN+rVV10", "starting_structure": "a measured one from the Crystallography Open Database"}, "values": {"mean_charges_e": {"K": 0.88, "C": 0.33, "O": -1.26, "N": -1.28, "H": 0.06}, "charges_of_unlike_sites_e": {"C1": 1.43, "C2": -0.02, "C3": -0.05, "C4": -0.04, "C5": -0.02, "C6": -0.05, "C7": 1.45, "C8": -0.04, "H1": 0.11, "H2": 0.05, "H3": 0.06, "H4": 0.04}, "mean_basin_volumes_Å3": {"K": 19.6, "C": 9.4, "O": 17.5, "N": 16.1, "H": 6.9}}, "ground_state": {"method": "r²SCAN+rVV10", "program": "our DFT code", "energy_above_hull_meV_per_atom": 187, "magnetic_order": "none"}, "notes_on_the_results": {"notes": ["The basins leave out 3% of the cell, where the density is under 0.001 electrons per bohr³.", "The remaining notes are on the crystal's structure and ground state.", "Its volume ends 5% smaller than in the measured structure from which it began. The calculation leaves out thermal and zero-point expansion."]}, "run_times": {"this_property": ["Our DFT code, r²SCAN+rVV10 single point with Bader charges (64 atoms, 60 k-points): 51 s on 16 vCPUs (AMD EPYC)."]}}